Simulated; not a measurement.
{"formula": "SrPt3Ga4", "space_group": "P4/mmm", "property": "orbital make-up of the electronic states", "method": {"name": "r²SCAN, with Löwdin's projections of the states", "program": "our DFT code", "known_error": "In our tests on 61 crystals, our DFT code and VASP agreed within 0.05 eV on a centre and 1 point on a share nine times in ten, but another choice of orbitals often changes a share by 10 to 60% of itself, and typically moves a centre by 0.1 eV, or by 0.3 for an early metal's d and 0.7 for a metal's p."}, "notes": ["Our DFT code projects the states on free atoms' orbitals, made orthogonal by Löwdin's method, and our own script averages over energy, so counts and shares are approximate.", "A shell's centre is the mean energy of the middle 80% of its filled states, over all its element's atoms, and its marks are the means around their 10% and 90% points. Its count includes its share of the bonds, so a formally empty shell has one too.", "Energies are from the Fermi level, and states are counted down to −12 eV, or −17 for Ga 4s and Ga 4p. A shell may have gaps between its marks, so its centre is a mean and needn't be a level. Weight in a distant band can pull a mark far out, and the centre too.", "Densities of states are of both spins, and are converged to about 5%, except beside narrow peaks and in dips. Those at the Fermi level are averaged over about 0.1 eV, so beside a steep edge they take in its tail.", "The rest of the states lies in shells that aren't named, such as most elements' outer s, or in no orbital, as between the atoms. Most metals' empty p shells aren't projected on, so their neighbours' counts and shares take in part of that weight.", "The empty d shell of Sr is projected on for the shares, and not for the counts.", "The d shell of Sr is wide enough to take in part of the neighbours' states, so its weight at the Fermi level can be too high.", "These states are calculated without spin–orbit coupling, which would split Pt 5d."], "structure": {"cell": {"a": 4.299, "c": 8.265}, "sites": [["Sr", "1a", 0, 0, 0], ["Pt", "1b", 0, 0, 0.5], ["Pt", "2h", 0.5, 0.5, 0.1665], ["Ga", "4i", 0, 0.5, 0.3271]], "relaxed_in": "r²SCAN", "starting_structure": "a calculated one from the Alexandria database"}, "values": {"filled_shells": {"Pt 5d": {"electrons_per_atom": 9.1, "centre_eV": -3.65, "lower_mark_eV": -5.4, "upper_mark_eV": -2.0}, "Ga 4s": {"electrons_per_atom": 1.2, "centre_eV": -6.73, "lower_mark_eV": -9.6, "upper_mark_eV": -1.5}, "Ga 4p": {"electrons_per_atom": 2.1, "centre_eV": -3.83, "lower_mark_eV": -8.0, "upper_mark_eV": -0.5}}, "states_at_the_fermi_level_per_eV_per_atom": 0.41, "mean_states_per_eV_per_atom_in_ranges_from_the_fermi_level": {"−1.5 to 0 eV": 0.42, "−0.3 to 0 eV": 0.42, "0 to 0.3 eV": 0.44, "0 to 1.5 eV": 0.38}, "shares_at_the_fermi_level_percent": {"Ga 4p": 44, "Pt 5d": 23, "Sr 4d": 14, "Ga 4s": 8, "the rest": 11}, "states_at_the_fermi_level_per_eV_per_atom_of_its_element": {"Sr 4d": 0.45, "Pt 5d": 0.25, "Ga 4s": 0.065, "Ga 4p": 0.36}}, "ground_state": {"method": "r²SCAN", "program": "our DFT code", "energy_above_hull_meV_per_atom": 37, "magnetic_order": "none"}, "notes_on_the_results": {"notes": ["Within 1.5 eV of the Fermi level the density of states, per eV and atom and averaged over about 0.1 eV, is highest (0.46) at −0.70 eV. Within 1.5 eV of the Fermi level it is lowest (0.33) at the upper end of that range."]}, "run_times": {"this_property": ["Our DFT code, r²SCAN single point with density of states, 2 runs (8 atoms, 320 k-points, 1,800-point k-mesh for the density of states): 39 to 46 s each on 4 vCPUs (AMD EPYC).", "Of these, the runs added for the analysis of the shells (methods run: r²SCAN) used 3.1 vCPU-minutes.", "Of these, the runs added for the analysis of the Fermi level (methods run: r²SCAN) used 2.6 vCPU-minutes.", "A calculation may also rest on runs that weren't added for it."]}}